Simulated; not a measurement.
{"formula": "InVO4", "space_group": "C2/m", "property": "band gap", "method": {"name": "HSE06, without phonons or spin–orbit coupling, but for the values that name the coupling", "program": "dft", "known_error": "In our tests on 25 oxides of early transition metals to which it gave 2 to 4 eV, HSE06 missed the measured gap, mostly an edge of absorption, by 0.4 eV on average, and was usually too wide."}, "notes": ["HSE06's band edges were sought on its k-mesh, at points where the ground state's bands lie at or near their edges, and where its own levels pointed to a narrower gap. So a place that symmetry doesn't fix is usually taken from those bands, and is only rough.", "Coordinates of k are in the reciprocal axes of the conventional cell.", "The remaining notes are on the crystal's structure and ground state.", "A crystal with this formula and space group has been made, but this one began from another, predicted structure, and needn't have the same arrangement of atoms."], "values": {"band_gap_eV": 3.42, "gap_type": "indirect", "valence_top_at": "near k = (0, 0.53, 0)", "conduction_bottom_at": "near k = (0.01, 0.26, −0.05)", "least_direct_gap_eV": 3.62, "least_direct_gap_at": "near k = (1.01, 0.36, −0.38)", "band_gap_with_spin_orbit_eV": 3.42}, "structure": {"cell": {"a": 12.863, "b": 3.71, "c": 6.873, "beta": 106.64}, "sites": [["In", "4i", 0.1948, 0, 0.2923], ["V", "4i", 0.0944, 0, 0.7224], ["O", "4i", 0.0439, 0, 0.3523], ["O", "4i", 0.1299, 0, -0.0266], ["O", "4i", 0.2397, 0, 0.6473], ["O", "4i", 0.3824, 0, 0.3101]], "relaxed_in": "r²SCAN", "starting_structure": "a guess, made by putting other elements into a known structure and scaling its cell"}, "ground_state": {"method": "r²SCAN", "program": "dft", "energy_above_hull_meV_per_atom": 112, "band_gap_eV": 2.33, "magnetic_order": "none"}, "notes_on_the_results": {"notes": ["Spin–orbit coupling doesn't change the gap in r²SCAN on this structure, and so is taken not to change HSE06's.", "The remaining notes are on the crystal's structure and ground state.", "The crystal lies 112 meV per atom above another structure of this formula, a measured one (COD 2106117) in space group Cmcm."]}, "run_times": {"this_property": ["HSE06 single point with band energies (12 atoms, 72 k-points, bands at 8 k-points): 24 s on 16 vCPUs (AMD EPYC).", "r²SCAN+SOC single point with band energies (12 atoms, 72 k-points, with a search for the band edges over many further k-points): 12 s on 16 vCPUs (AMD EPYC).", "Together these used 9.6 vCPU-minutes.", "Of these, the runs added for a study of the band edges with spin–orbit coupling (methods run: r²SCAN+SOC) used 3.2 vCPU-minutes.", "A calculation may also rest on runs that weren't added for it."]}}